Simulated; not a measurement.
{"formula": "Y4ScTe5", "space_group": "I4/mmm", "property": "electric field gradients and quadrupole couplings", "method": {"name": "r²SCAN+rVV10", "program": "dft", "known_error": "In our tests on 74 crystals, 83 quadrupole couplings of various elements lay typically 10% from the measured ones, and within 25% four times in five, though small ones can be far off."}, "notes": ["The gradients are for atoms at rest. Vzz is the tensor's principal value of largest size. A coupling is the size of eQVzz/h, for the isotope's tabulated quadrupole moment Q (Stone, IAEA, INDC(NDS)-0833, 2021). A site's number counts its element's sites in the structure's order.", "Spin–orbit coupling is left out, which can move the gradients at and beside Te. In our tests it moved some heavy elements' by next to nothing, and Bi's in Bi₂Se₃ by over half."], "caution": "Some of these results are doubtful; see the notes after them.", "values": {"sites": {"Y1": {"Vzz_1e21_V_per_m2": 2.94, "asymmetry": 0.0}, "Y2": {"Vzz_1e21_V_per_m2": 3.09, "asymmetry": 0.0}, "Sc": {"Vzz_1e21_V_per_m2": -0.74, "asymmetry": 0.0, "Vzz_axis": "along c (towards a neighbouring Te)", "isotope": "45Sc", "quadrupole_coupling_size_MHz": 3.95, "highest_NQR_line_MHz": 0.847}, "Te1": {"Vzz_1e21_V_per_m2": null}, "Te2": {"Vzz_1e21_V_per_m2": 1.27, "asymmetry": 0.0}, "Te3": {"Vzz_1e21_V_per_m2": 6.68, "asymmetry": 0.0}}}, "structure": {"cell": {"a": 4.246, "c": 31.292}, "sites": [["Y", "4e", 0, 0, 0.1878], ["Y", "4e", 0, 0, 0.3928], ["Sc", "2a", 0, 0, 0], ["Te", "2b", 0, 0, 0.5], ["Te", "4e", 0, 0, 0.0912], ["Te", "4e", 0, 0, 0.293]], "relaxed_in": "r²SCAN+rVV10", "starting_structure": "a calculated one from the Alexandria database"}, "ground_state": {"method": "r²SCAN+rVV10", "program": "dft", "energy_above_hull_meV_per_atom": 46, "magnetic_order": "none"}, "notes_on_the_results": {"notes": ["In 10²¹ V/m², Vzz comes out as +0.35 (asymmetry 0.00) at Te1. That isn't given as a value, since it changes much with the k-points.", "At Y1, Y2, Te2 and Te3, a coarser mesh of k-points may change the gradient by up to a quarter, or by 0.04 × 10²¹ V/m² where it is small."]}, "run_times": {"this_property": ["r²SCAN+rVV10 single point with electric field gradients, 2 runs (10 atoms): 11 s (675 k-points) and 21 s (1,600 k-points) on 16 vCPUs (AMD EPYC)."]}}